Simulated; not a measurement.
{"material": "amorphous Ti₀.₆Si₀.₄O₁.₇₁N₀.₁₉ on 4H-SiC", "family": "amorphous insulators on GaN and silicon carbide", "design": {"channel": "4H-SiC", "host": "Ti", "guest": "Si", "share": 0.4, "nitrogen": 0.1}, "what": "one periodic stack of amorphous Ti₀.₆Si₀.₄O₁.₇₁N₀.₁₉ and 4H-SiC(0001), with two interfaces", "formula": "Ti21C120H24N8O70Si134", "method": "Quenched from the melt with the learned potential PET-MAD, and partly relaxed in r²SCAN with the channel's inner planes held. The barriers use this stack's line-up, HSE06 edges for the channel, and dielectric-dependent PBE0 edges for the vibrating glass. The channel is two mirrored halves, whose backs are capped with hydrogen and face each other across a gap.", "check_against_measurements": {"summary": "Barriers for holes were compared with 18 photoemission values from three groups, mostly of simple oxides on GaN. A change of insulator within one group's values was 0.63 eV off, against 1.03 eV for predicting no change, but among the metal oxides alone it was hardly better than predicting no change. Barriers for electrons failed the same check (1.6 eV off, no better than no change), and oxynitrides, the interface's own dipole and the other properties are unchecked.", "properties": {"barrier for holes": {"bar": "missed, with an error in a change of 0.63 eV, where 0.5 was allowed and predicting no change gives 1.03", "least_change_taken_as_resolved": "0.65 eV"}}, "failed": {"barrier for electrons": "an error in a change of 1.63 eV, against a bar of 0.50 and 1.60 for predicting no change"}}, "known_limit": "Against 12 measured cases on GaN and SiC, ten of this method's conduction edges were within about 0.8 eV, as often high as low. MgO's was about 3 eV too low, and that of an oxide of Al and Ti 1.5 eV too high. So a change in the barrier for electrons between insulators was no better than predicting none.", "caveats": ["By our own rule, a cell is partly crystallised if its cations' strongest Bragg peak is over half a perfect crystal's. Glassy ones have 0.15 to 0.4 of it, and some lie between.", "The hybrid's gaps of these glasses can miss those of real films by about 2 eV either way. Silica's is 9.9 eV against a measured 8.9 (Afanas'ev and Stesmans, 2000), and MgO's barriers on GaN are 2.3 eV for holes and 0.1 for electrons, against a measured 1.2 and 2.8 (Supardan and colleagues, 2019)."], "quench_ps": 13.8, "partly_crystallised": false, "strongest_bragg_peak_of_the_cations": 0.25, "barriers_ev": {"electrons": -0.101, "holes": 2.208}, "r2scan_gap_at_one_k_point_ev": 1.886, "largest_force_left_ev_angstrom": 0.044, "structure_from_learned_potential": {"lattice_angstrom": [[9.228, 5.328, 0.0], [-9.228, 5.328, 0.0], [0.0, 0.0, 44.622]], "sites_fractional": [["Si", 0.0003, 0.5051, 0.6152], ["Si", 0.1648, 0.8358, 0.6138], ["Si", 0.9964, 0.004, 0.6134], ["Si", 0.1579, 0.334, 0.6125], ["Si", 0.327, 0.6631, 0.6151], ["Si", 0.3338, 0.176, 0.6152], ["Si", 0.4966, 0.5008, 0.6149], ["Si", 0.6669, 0.8383, 0.6141], ["Si", 0.4986, 0.0016, 0.6145], ["Si", 0.6675, 0.3385, 0.6128], ["Si", 0.8363, 0.6697, 0.6147], ["Si", 0.8308, 0.1749, 0.6146], ["C", 0.1661, 0.6698, 0.5999], ["C", 0.3322, 0.0055, 0.6018], ["C", 0.1654, 0.1695, 0.6001], ["C", 0.3305, 0.4995, 0.6001], ["C", 0.4961, 0.8324, 0.6011], ["C", 0.4996, 0.3372, 0.5999], ["C", 0.6662, 0.6683, 0.6018], ["C", 0.8312, 0.0059, 0.5999], ["C", 0.6626, 0.1681, 0.5997], ["C", 0.8348, 0.5042, 0.5995], ["C", 0.9989, 0.8377, 0.5998], ["C", 0.9959, 0.3385, 0.5991], ["Si", 0.1663, 0.6667, 0.5579], ["Si", 0.3331, 0.0012, 0.5583], ["Si", 0.1667, 0.167, 0.5577], ["Si", 0.3329, 0.5, 0.5578], ["Si", 0.499, 0.8329, 0.5582], ["Si", 0.4997, 0.3339, 0.5577], ["Si", 0.6666, 0.6666, 0.5584], ["Si", 0.8329, 0.0013, 0.5578], ["Si", 0.6661, 0.1666, 0.5577], ["Si", 0.8342, 0.5009, 0.5577], ["Si", 0.9996, 0.8338, 0.5577], ["Si", 0.999, 0.3345, 0.5575], ["C", 0.1667, 0.5, 0.5437], ["C", 0.3333, 0.8333, 0.5437], ["C", 0.1667, 1.0, 0.5437], ["C", 0.3333, 0.3333, 0.5437], ["C", 0.5, 0.6667, 0.5437], ["C", 0.5, 0.1667, 0.5437], ["C", 0.6667, 0.5, 0.5437], ["C", 0.8333, 0.8333, 0.5437], ["C", 0.6667, 1.0, 0.5437], ["C", 0.8333, 0.3333, 0.5437], ["C", 0.0, 0.6667, 0.5437], ["C", 0.0, 0.1667, 0.5437], ["Si", 0.1667, 0.5, 0.5013], ["Si", 0.3333, 0.8333, 0.5013], ["Si", 0.1667, 1.0, 0.5013], ["Si", 0.3333, 0.3333, 0.5013], ["Si", 0.5, 0.6667, 0.5013], ["Si", 0.5, 0.1667, 0.5013], ["Si", 0.6667, 0.5, 0.5013], ["Si", 0.8333, 0.8333, 0.5013], ["Si", 0.6667, 1.0, 0.5013], ["Si", 0.8333, 0.3333, 0.5013], ["Si", 0.0, 0.6667, 0.5013], ["Si", 0.0, 0.1667, 0.5013], ["C", 0.1667, 0.6667, 0.4872], ["C", 0.3333, 0.0, 0.4872], ["C", 0.1667, 0.1667, 0.4872], ["C", 0.3333, 0.5, 0.4872], ["C", 0.5, 0.8333, 0.4872], ["C", 0.5, 0.3333, 0.4872], ["C", 0.6667, 0.6667, 0.4872], ["C", 0.8333, 0.0, 0.4872], ["C", 0.6667, 0.1667, 0.4872], ["C", 0.8333, 0.5, 0.4872], ["C", 0.0, 0.8333, 0.4872], ["C", 0.0, 0.3333, 0.4872], ["Si", 0.1667, 0.6667, 0.4449], ["Si", 0.3333, 0.0, 0.4449], ["Si", 0.1667, 0.1667, 0.4449], ["Si", 0.3333, 0.5, 0.4449], ["Si", 0.5, 0.8333, 0.4449], ["Si", 0.5, 0.3333, 0.4449], ["Si", 0.6667, 0.6667, 0.4449], ["Si", 0.8333, 0.0, 0.4449], ["Si", 0.6667, 0.1667, 0.4449], ["Si", 0.8333, 0.5, 0.4449], ["Si", 0.0, 0.8333, 0.4449], ["Si", 0.0, 0.3333, 0.4449], ["C", 1.0, 0.5, 0.4309], ["C", 0.1667, 0.8333, 0.4309], ["C", 0.0, 0.0, 0.4309], ["C", 0.1667, 0.3333, 0.4309], ["C", 0.3333, 0.6667, 0.4309], ["C", 0.3333, 0.1667, 0.4309], ["C", 0.5, 0.5, 0.4309], ["C", 0.6667, 0.8333, 0.4309], ["C", 0.5, 1.0, 0.4309], ["C", 0.6667, 0.3333, 0.4309], ["C", 0.8333, 0.6667, 0.4309], ["C", 0.8333, 0.1667, 0.4309], ["Si", 1.0, 0.5, 0.3884], ["Si", 0.1667, 0.8333, 0.3884], ["Si", 0.0, 0.0, 0.3884], ["Si", 0.1667, 0.3333, 0.3884], ["Si", 0.3333, 0.6667, 0.3884], ["Si", 0.3333, 0.1667, 0.3884], ["Si", 0.5, 0.5, 0.3884], ["Si", 0.6667, 0.8333, 0.3884], ["Si", 0.5, 1.0, 0.3884], ["Si", 0.6667, 0.3333, 0.3884], ["Si", 0.8333, 0.6667, 0.3884], ["Si", 0.8333, 0.1667, 0.3884], ["C", 0.1667, 0.6667, 0.3743], ["C", 0.3333, 0.0, 0.3743], ["C", 0.1667, 0.1667, 0.3743], ["C", 0.3333, 0.5, 0.3743], ["C", 0.5, 0.8333, 0.3743], ["C", 0.5, 0.3333, 0.3743], ["C", 0.6667, 0.6667, 0.3743], ["C", 0.8333, 0.0, 0.3743], ["C", 0.6667, 0.1667, 0.3743], ["C", 0.8333, 0.5, 0.3743], ["C", 0.0, 0.8333, 0.3743], ["C", 0.0, 0.3333, 0.3743], ["H", 0.1667, 0.6667, 0.3503], ["H", 0.3333, 0.0, 0.3503], ["H", 0.1667, 0.1667, 0.3503], ["H", 0.3333, 0.5, 0.3503], ["H", 0.5, 0.8333, 0.3503], ["H", 0.5, 0.3333, 0.3503], ["H", 0.6667, 0.6667, 0.3503], ["H", 0.8333, 0.0, 0.3503], ["H", 0.6667, 0.1667, 0.3503], ["H", 0.8333, 0.5, 0.3503], ["H", 0.0, 0.8333, 0.3503], ["H", 0.0, 0.3333, 0.3503], ["Si", 0.0015, 0.504, 0.0008], ["Si", 0.1645, 0.832, 0.0004], ["Si", 0.0032, 0.9979, 0.0016], ["Si", 0.1656, 0.3357, 0.9987], ["Si", 0.3374, 0.6703, 0.0005], ["Si", 0.3327, 0.1703, 0.9993], ["Si", 0.5012, 0.5011, 0.9993], ["Si", 0.6658, 0.8345, 0.0001], ["Si", 0.5002, 0.0002, 0.0008], ["Si", 0.6731, 0.3372, 0.9984], ["Si", 0.8402, 0.6717, 0.0005], ["Si", 0.838, 0.1667, 0.0003], ["C", 0.1699, 0.6681, 0.0141], ["C", 0.3333, 0.002, 0.0132], ["C", 0.1661, 0.1698, 0.014], ["C", 0.3336, 0.5005, 0.0134], ["C", 0.5014, 0.8349, 0.0155], ["C", 0.5038, 0.335, 0.0127], ["C", 0.6682, 0.6679, 0.0129], ["C", 0.8347, 0.9986, 0.0139], ["C", 0.6694, 0.1682, 0.013], ["C", 0.8346, 0.5023, 0.0145], ["C", 0.0026, 0.8347, 0.0163], ["C", 0.0014, 0.3359, 0.014], ["Si", 0.1673, 0.667, 0.0565], ["Si", 0.3331, 0.0004, 0.056], ["Si", 0.1666, 0.1675, 0.0563], ["Si", 0.3331, 0.4998, 0.0561], ["Si", 0.5001, 0.8334, 0.057], ["Si", 0.501, 0.3338, 0.0558], ["Si", 0.6668, 0.6668, 0.056], ["Si", 0.8333, 0.9994, 0.0564], ["Si", 0.6672, 0.1672, 0.056], ["Si", 0.8332, 0.5003, 0.0565], ["Si", 0.0004, 0.8335, 0.0573], ["Si", 0.0005, 0.3338, 0.0564], ["C", 0.1667, 0.5, 0.0704], ["C", 0.3333, 0.8333, 0.0704], ["C", 0.1667, 1.0, 0.0704], ["C", 0.3333, 0.3333, 0.0704], ["C", 0.5, 0.6667, 0.0704], ["C", 0.5, 0.1667, 0.0704], ["C", 0.6667, 0.5, 0.0704], ["C", 0.8333, 0.8333, 0.0704], ["C", 0.6667, 1.0, 0.0704], ["C", 0.8333, 0.3333, 0.0704], ["C", 0.0, 0.6667, 0.0704], ["C", 0.0, 0.1667, 0.0704], ["Si", 0.1667, 0.5, 0.1129], ["Si", 0.3333, 0.8333, 0.1129], ["Si", 0.1667, 1.0, 0.1129], ["Si", 0.3333, 0.3333, 0.1129], ["Si", 0.5, 0.6667, 0.1129], ["Si", 0.5, 0.1667, 0.1129], ["Si", 0.6667, 0.5, 0.1129], ["Si", 0.8333, 0.8333, 0.1129], ["Si", 0.6667, 1.0, 0.1129], ["Si", 0.8333, 0.3333, 0.1129], ["Si", 0.0, 0.6667, 0.1129], ["Si", 0.0, 0.1667, 0.1129], ["C", 0.1667, 0.6667, 0.127], ["C", 0.3333, 0.0, 0.127], ["C", 0.1667, 0.1667, 0.127], ["C", 0.3333, 0.5, 0.127], ["C", 0.5, 0.8333, 0.127], ["C", 0.5, 0.3333, 0.127], ["C", 0.6667, 0.6667, 0.127], ["C", 0.8333, 0.0, 0.127], ["C", 0.6667, 0.1667, 0.127], ["C", 0.8333, 0.5, 0.127], ["C", 0.0, 0.8333, 0.127], ["C", 0.0, 0.3333, 0.127], ["Si", 0.1667, 0.6667, 0.1693], ["Si", 0.3333, 0.0, 0.1693], ["Si", 0.1667, 0.1667, 0.1693], ["Si", 0.3333, 0.5, 0.1693], ["Si", 0.5, 0.8333, 0.1693], ["Si", 0.5, 0.3333, 0.1693], ["Si", 0.6667, 0.6667, 0.1693], ["Si", 0.8333, 0.0, 0.1693], ["Si", 0.6667, 0.1667, 0.1693], ["Si", 0.8333, 0.5, 0.1693], ["Si", 0.0, 0.8333, 0.1693], ["Si", 0.0, 0.3333, 0.1693], ["C", 1.0, 0.5, 0.1833], ["C", 0.1667, 0.8333, 0.1833], ["C", 0.0, 0.0, 0.1833], ["C", 0.1667, 0.3333, 0.1833], ["C", 0.3333, 0.6667, 0.1833], ["C", 0.3333, 0.1667, 0.1833], ["C", 0.5, 0.5, 0.1833], ["C", 0.6667, 0.8333, 0.1833], ["C", 0.5, 1.0, 0.1833], ["C", 0.6667, 0.3333, 0.1833], ["C", 0.8333, 0.6667, 0.1833], ["C", 0.8333, 0.1667, 0.1833], ["Si", 1.0, 0.5, 0.2257], ["Si", 0.1667, 0.8333, 0.2257], ["Si", 0.0, 0.0, 0.2257], ["Si", 0.1667, 0.3333, 0.2257], ["Si", 0.3333, 0.6667, 0.2257], ["Si", 0.3333, 0.1667, 0.2257], ["Si", 0.5, 0.5, 0.2257], ["Si", 0.6667, 0.8333, 0.2257], ["Si", 0.5, 1.0, 0.2257], ["Si", 0.6667, 0.3333, 0.2257], ["Si", 0.8333, 0.6667, 0.2257], ["Si", 0.8333, 0.1667, 0.2257], ["C", 0.1667, 0.6667, 0.2398], ["C", 0.3333, 0.0, 0.2398], ["C", 0.1667, 0.1667, 0.2398], ["C", 0.3333, 0.5, 0.2398], ["C", 0.5, 0.8333, 0.2398], ["C", 0.5, 0.3333, 0.2398], ["C", 0.6667, 0.6667, 0.2398], ["C", 0.8333, 0.0, 0.2398], ["C", 0.6667, 0.1667, 0.2398], ["C", 0.8333, 0.5, 0.2398], ["C", 0.0, 0.8333, 0.2398], ["C", 0.0, 0.3333, 0.2398], ["H", 0.1667, 0.6667, 0.2638], ["H", 0.3333, 0.0, 0.2638], ["H", 0.1667, 0.1667, 0.2638], ["H", 0.3333, 0.5, 0.2638], ["H", 0.5, 0.8333, 0.2638], ["H", 0.5, 0.3333, 0.2638], ["H", 0.6667, 0.6667, 0.2638], ["H", 0.8333, 0.0, 0.2638], ["H", 0.6667, 0.1667, 0.2638], ["H", 0.8333, 0.5, 0.2638], ["H", 0.0, 0.8333, 0.2638], ["H", 0.0, 0.3333, 0.2638], ["O", 0.3191, 0.2913, 0.9086], ["O", 0.1316, 0.5822, 0.7553], ["O", 0.8259, 0.1982, 0.6504], ["Ti", 0.135, 0.4524, 0.8304], ["O", 0.4454, 0.7386, 0.7611], ["O", 0.194, 0.4238, 0.7925], ["O", 0.3192, 0.1797, 0.9636], ["Ti", 0.1787, 0.4854, 0.6781], ["N", 0.0041, 0.5187, 0.655], ["O", 0.9124, 0.7956, 0.9158], ["O", 0.7236, 0.0612, 0.8749], ["O", 0.1453, 0.0427, 0.6987], ["Ti", 0.8936, 0.7356, 0.7296], ["O", 0.3451, 0.5584, 0.9068], ["O", 0.1391, 0.8173, 0.9645], ["O", 0.6462, 0.1792, 0.6954], ["O", 0.8647, 0.6739, 0.651], ["N", 0.3663, 0.4099, 0.755], ["O", 0.4829, 0.4872, 0.6518], ["Ti", 0.6411, 0.6164, 0.8452], ["O", 0.0146, 0.982, 0.9646], ["Ti", 0.3386, 0.4383, 0.936], ["Ti", 0.5439, 0.9009, 0.8756], ["O", 0.5795, 0.9124, 0.7031], ["O", 0.3417, 0.1527, 0.7422], ["Ti", 0.786, 0.925, 0.7999], ["Si", 0.4534, 0.3282, 0.7382], ["O", 0.726, 0.2811, 0.8511], ["O", 0.0768, 0.2124, 0.7556], ["Si", 0.35, 0.5761, 0.8708], ["Si", 0.6545, 0.2347, 0.766], ["O", 0.0478, 0.8762, 0.7507], ["Ti", 0.3055, 0.5616, 0.7496], ["O", 0.4868, 0.501, 0.9624], ["Si", 0.3974, 0.3494, 0.6743], ["O", 0.8588, 0.5389, 0.9034], ["Ti", 0.7532, 0.9158, 0.6871], ["O", 0.7439, 0.0502, 0.8201], ["Si", 0.5016, 0.8405, 0.9502], ["O", 0.7928, 0.9838, 0.7616], ["O", 0.9665, 0.2924, 0.8415], ["O", 0.0184, 0.3946, 0.7061], ["Ti", 0.2226, 0.981, 0.7258], ["O", 0.4972, 0.9794, 0.9643], ["Ti", 0.2037, 0.7883, 0.8452], ["O", 0.3019, 0.591, 0.7106], ["Ti", 0.9363, 0.462, 0.7354], ["O", 0.9659, 0.9782, 0.8125], ["O", 0.3745, 0.9558, 0.7052], ["Ti", 0.1039, 0.7199, 0.7763], ["O", 0.5198, 0.479, 0.8695], ["O", 0.8585, 0.1655, 0.9641], ["O", 0.9908, 0.015, 0.6499], ["Si", 0.1362, 0.0415, 0.8205], ["O", 0.4957, 0.3604, 0.7027], ["O", 0.0173, 0.1381, 0.9182], ["O", 0.7137, 0.67, 0.7499], ["Ti", 0.0763, 0.1498, 0.68], ["Si", 0.5265, 0.0191, 0.6861], ["Si", 0.9137, 0.6979, 0.889], ["O", 0.868, 0.6938, 0.9647], ["O", 0.9973, 0.51, 0.9642], ["Si", 0.0126, 0.8388, 0.9464], ["O", 0.339, 0.2045, 0.6522], ["O", 0.8102, 0.7051, 0.8633], ["O", 0.0291, 0.7224, 0.7019], ["O", 0.3027, 0.6303, 0.6512], ["Ti", 0.7989, 0.335, 0.6754], ["N", 0.1576, 0.3371, 0.9587], ["Ti", 0.1782, 0.1276, 0.933], ["O", 0.5623, 0.0659, 0.7546], ["Ti", 0.8992, 0.1553, 0.7417], ["O", 0.3965, 0.9088, 0.8575], ["O", 0.2288, 0.6215, 0.8599], ["O", 0.8069, 0.7981, 0.7017], ["O", 0.6983, 0.3486, 0.9617], ["O", 0.6675, 0.4734, 0.8205], ["Si", 0.0095, 0.6804, 0.6663], ["O", 0.5132, 0.7159, 0.8608], ["O", 0.4957, 0.996, 0.6509], ["O", 0.4575, 0.235, 0.8459], ["Si", 0.2201, 0.297, 0.7765], ["O", 0.6142, 0.2131, 0.8013], ["Si", 0.9868, 0.2419, 0.9389], ["O", 0.1693, 0.9062, 0.8162], ["O", 0.1275, 0.3241, 0.6487], ["O", 0.5031, 0.8571, 0.9144], ["O", 0.6445, 0.8388, 0.9634], ["O", 0.1766, 0.1114, 0.8539], ["Ti", 0.3367, 0.2876, 0.8652], ["O", 0.2537, 0.337, 0.6912], ["O", 0.2301, 0.182, 0.7985], ["N", 0.9077, 0.0987, 0.7016], ["Ti", 0.7122, 0.5503, 0.7769], ["O", 0.816, 0.4631, 0.7064], ["N", 0.8298, 0.2858, 0.7563], ["Ti", 0.857, 0.4354, 0.9359], ["O", 0.6782, 0.3518, 0.6492], ["O", 0.1505, 0.8192, 0.6504], ["Si", 0.613, 0.3017, 0.8303], ["O", 0.1256, 0.6432, 0.8132], ["O", 0.6772, 0.8496, 0.6503], ["Si", 0.7945, 0.1747, 0.8465], ["O", 0.6805, 0.7257, 0.8081], ["N", 0.272, 0.4188, 0.8504], ["O", 0.3611, 0.6897, 0.9634], ["N", 0.608, 0.3645, 0.7571], ["O", 0.275, 0.8628, 0.7564], ["N", 0.9048, 0.6031, 0.7641], ["Ti", 0.4485, 0.8906, 0.7406], ["O", 0.0706, 0.7563, 0.8725], ["O", 0.1581, 0.9648, 0.9224], ["O", 0.9292, 0.3302, 0.9188]]}, "structure_after_r2scan": {"lattice_angstrom": [[9.228, 5.328, 0.0], [-9.228, 5.328, 0.0], [0.0, 0.0, 44.622]], "sites_fractional": [["Si", 0.0, 0.5023, 0.6141], ["Si", 0.1657, 0.8335, 0.6128], ["Si", 0.9987, 0.002, 0.6128], ["Si", 0.1607, 0.3334, 0.612], ["Si", 0.3276, 0.6619, 0.6145], ["Si", 0.3337, 0.1688, 0.6142], ["Si", 0.4937, 0.4938, 0.6157], ["Si", 0.6679, 0.8344, 0.6147], ["Si", 0.499, 0.9979, 0.6145], ["Si", 0.6678, 0.3354, 0.6132], ["Si", 0.8369, 0.6675, 0.6144], ["Si", 0.8316, 0.1716, 0.614], ["C", 0.1663, 0.6674, 0.5992], ["C", 0.3334, 0.0013, 0.601], ["C", 0.167, 0.1682, 0.5998], ["C", 0.3321, 0.4987, 0.6], ["C", 0.498, 0.8304, 0.6013], ["C", 0.4999, 0.3336, 0.6001], ["C", 0.6648, 0.6637, 0.6025], ["C", 0.8315, 0.0026, 0.6002], ["C", 0.6631, 0.1655, 0.6], ["C", 0.8338, 0.5012, 0.5995], ["C", 0.9993, 0.8354, 0.5993], ["C", 0.9967, 0.3353, 0.5989], ["Si", 0.1664, 0.6662, 0.5575], ["Si", 0.3335, 0.0004, 0.558], ["Si", 0.167, 0.167, 0.5576], ["Si", 0.3334, 0.4999, 0.5578], ["Si", 0.4994, 0.8325, 0.5583], ["Si", 0.5, 0.3335, 0.5578], ["Si", 0.6661, 0.6655, 0.5586], ["Si", 0.8327, 0.0007, 0.5578], ["Si", 0.6659, 0.1662, 0.5578], ["Si", 0.8338, 0.5003, 0.5576], ["Si", 0.9996, 0.8334, 0.5575], ["Si", 0.999, 0.334, 0.5572], ["C", 0.1667, 0.5, 0.5437], ["C", 0.3333, 0.8333, 0.5437], ["C", 0.1667, 1.0, 0.5437], ["C", 0.3333, 0.3333, 0.5437], ["C", 0.5, 0.6667, 0.5437], ["C", 0.5, 0.1667, 0.5437], ["C", 0.6667, 0.5, 0.5437], ["C", 0.8333, 0.8333, 0.5437], ["C", 0.6667, 1.0, 0.5437], ["C", 0.8333, 0.3333, 0.5437], ["C", 0.0, 0.6667, 0.5437], ["C", 0.0, 0.1667, 0.5437], ["Si", 0.1667, 0.5, 0.5013], ["Si", 0.3333, 0.8333, 0.5013], ["Si", 0.1667, 1.0, 0.5013], ["Si", 0.3333, 0.3333, 0.5013], ["Si", 0.5, 0.6667, 0.5013], ["Si", 0.5, 0.1667, 0.5013], ["Si", 0.6667, 0.5, 0.5013], ["Si", 0.8333, 0.8333, 0.5013], ["Si", 0.6667, 1.0, 0.5013], ["Si", 0.8333, 0.3333, 0.5013], ["Si", 0.0, 0.6667, 0.5013], ["Si", 0.0, 0.1667, 0.5013], ["C", 0.1667, 0.6667, 0.4872], ["C", 0.3333, 0.0, 0.4872], ["C", 0.1667, 0.1667, 0.4872], ["C", 0.3333, 0.5, 0.4872], ["C", 0.5, 0.8333, 0.4872], ["C", 0.5, 0.3333, 0.4872], ["C", 0.6667, 0.6667, 0.4872], ["C", 0.8333, 0.0, 0.4872], ["C", 0.6667, 0.1667, 0.4872], ["C", 0.8333, 0.5, 0.4872], ["C", 0.0, 0.8333, 0.4872], ["C", 0.0, 0.3333, 0.4872], ["Si", 0.1667, 0.6667, 0.4449], ["Si", 0.3333, 0.0, 0.4449], ["Si", 0.1667, 0.1667, 0.4449], ["Si", 0.3333, 0.5, 0.4449], ["Si", 0.5, 0.8333, 0.4449], ["Si", 0.5, 0.3333, 0.4449], ["Si", 0.6667, 0.6667, 0.4449], ["Si", 0.8333, 0.0, 0.4449], ["Si", 0.6667, 0.1667, 0.4449], ["Si", 0.8333, 0.5, 0.4449], ["Si", 0.0, 0.8333, 0.4449], ["Si", 0.0, 0.3333, 0.4449], ["C", 1.0, 0.5, 0.4309], ["C", 0.1667, 0.8333, 0.4309], ["C", 0.0, 0.0, 0.4309], ["C", 0.1667, 0.3333, 0.4309], ["C", 0.3333, 0.6667, 0.4309], ["C", 0.3333, 0.1667, 0.4309], ["C", 0.5, 0.5, 0.4309], ["C", 0.6667, 0.8333, 0.4309], ["C", 0.5, 1.0, 0.4309], ["C", 0.6667, 0.3333, 0.4309], ["C", 0.8333, 0.6667, 0.4309], ["C", 0.8333, 0.1667, 0.4309], ["Si", 1.0, 0.5, 0.3884], ["Si", 0.1667, 0.8333, 0.3884], ["Si", 0.0, 0.0, 0.3884], ["Si", 0.1667, 0.3333, 0.3884], ["Si", 0.3333, 0.6667, 0.3884], ["Si", 0.3333, 0.1667, 0.3884], ["Si", 0.5, 0.5, 0.3884], ["Si", 0.6667, 0.8333, 0.3884], ["Si", 0.5, 1.0, 0.3884], ["Si", 0.6667, 0.3333, 0.3884], ["Si", 0.8333, 0.6667, 0.3884], ["Si", 0.8333, 0.1667, 0.3884], ["C", 0.1667, 0.6667, 0.3743], ["C", 0.3333, 0.0, 0.3743], ["C", 0.1667, 0.1667, 0.3743], ["C", 0.3333, 0.5, 0.3743], ["C", 0.5, 0.8333, 0.3743], ["C", 0.5, 0.3333, 0.3743], ["C", 0.6667, 0.6667, 0.3743], ["C", 0.8333, 0.0, 0.3743], ["C", 0.6667, 0.1667, 0.3743], ["C", 0.8333, 0.5, 0.3743], ["C", 0.0, 0.8333, 0.3743], ["C", 0.0, 0.3333, 0.3743], ["H", 0.1667, 0.6667, 0.3503], ["H", 0.3333, 0.0, 0.3503], ["H", 0.1667, 0.1667, 0.3503], ["H", 0.3333, 0.5, 0.3503], ["H", 0.5, 0.8333, 0.3503], ["H", 0.5, 0.3333, 0.3503], ["H", 0.6667, 0.6667, 0.3503], ["H", 0.8333, 0.0, 0.3503], ["H", 0.6667, 0.1667, 0.3503], ["H", 0.8333, 0.5, 0.3503], ["H", 0.0, 0.8333, 0.3503], ["H", 0.0, 0.3333, 0.3503], ["Si", 0.0005, 0.5017, 0.0007], ["Si", 0.1638, 0.829, 0.0007], ["Si", 0.0025, 0.9949, 0.0016], ["Si", 0.1647, 0.3328, 0.9989], ["Si", 0.3365, 0.6683, 0.0007], ["Si", 0.3325, 0.1682, 0.9995], ["Si", 0.5014, 0.4995, 0.9997], ["Si", 0.6654, 0.8329, 0.0004], ["Si", 0.4997, 0.9984, 0.0007], ["Si", 0.6722, 0.3343, 0.9985], ["Si", 0.8383, 0.6697, 0.0007], ["Si", 0.8376, 0.1646, 0.0003], ["C", 0.1691, 0.6657, 0.0142], ["C", 0.3328, 1.0, 0.0131], ["C", 0.1656, 0.1671, 0.014], ["C", 0.3333, 0.4987, 0.0133], ["C", 0.5008, 0.8334, 0.0156], ["C", 0.5033, 0.3332, 0.0128], ["C", 0.6676, 0.6665, 0.0132], ["C", 0.8348, 0.9971, 0.0138], ["C", 0.669, 0.1658, 0.0129], ["C", 0.8339, 0.5006, 0.0143], ["C", 0.0019, 0.8324, 0.0164], ["C", 0.0007, 0.3341, 0.014], ["Si", 0.1671, 0.6664, 0.0565], ["Si", 0.3329, 1.0, 0.056], ["Si", 0.1663, 0.1669, 0.0563], ["Si", 0.3328, 0.4994, 0.0561], ["Si", 0.5, 0.8332, 0.057], ["Si", 0.501, 0.3333, 0.0558], ["Si", 0.6667, 0.6665, 0.0561], ["Si", 0.8334, 0.9991, 0.0564], ["Si", 0.6672, 0.1667, 0.0559], ["Si", 0.8331, 0.4999, 0.0564], ["Si", 0.0003, 0.8331, 0.0573], ["Si", 0.0004, 0.3335, 0.0563], ["C", 0.1667, 0.5, 0.0704], ["C", 0.3333, 0.8333, 0.0704], ["C", 0.1667, 1.0, 0.0704], ["C", 0.3333, 0.3333, 0.0704], ["C", 0.5, 0.6667, 0.0704], ["C", 0.5, 0.1667, 0.0704], ["C", 0.6667, 0.5, 0.0704], ["C", 0.8333, 0.8333, 0.0704], ["C", 0.6667, 1.0, 0.0704], ["C", 0.8333, 0.3333, 0.0704], ["C", 0.0, 0.6667, 0.0704], ["C", 0.0, 0.1667, 0.0704], ["Si", 0.1667, 0.5, 0.1129], ["Si", 0.3333, 0.8333, 0.1129], ["Si", 0.1667, 1.0, 0.1129], ["Si", 0.3333, 0.3333, 0.1129], ["Si", 0.5, 0.6667, 0.1129], ["Si", 0.5, 0.1667, 0.1129], ["Si", 0.6667, 0.5, 0.1129], ["Si", 0.8333, 0.8333, 0.1129], ["Si", 0.6667, 1.0, 0.1129], ["Si", 0.8333, 0.3333, 0.1129], ["Si", 0.0, 0.6667, 0.1129], ["Si", 0.0, 0.1667, 0.1129], ["C", 0.1667, 0.6667, 0.127], ["C", 0.3333, 0.0, 0.127], ["C", 0.1667, 0.1667, 0.127], ["C", 0.3333, 0.5, 0.127], ["C", 0.5, 0.8333, 0.127], ["C", 0.5, 0.3333, 0.127], ["C", 0.6667, 0.6667, 0.127], ["C", 0.8333, 0.0, 0.127], ["C", 0.6667, 0.1667, 0.127], ["C", 0.8333, 0.5, 0.127], ["C", 0.0, 0.8333, 0.127], ["C", 0.0, 0.3333, 0.127], ["Si", 0.1667, 0.6667, 0.1693], ["Si", 0.3333, 0.0, 0.1693], ["Si", 0.1667, 0.1667, 0.1693], ["Si", 0.3333, 0.5, 0.1693], ["Si", 0.5, 0.8333, 0.1693], ["Si", 0.5, 0.3333, 0.1693], ["Si", 0.6667, 0.6667, 0.1693], ["Si", 0.8333, 0.0, 0.1693], ["Si", 0.6667, 0.1667, 0.1693], ["Si", 0.8333, 0.5, 0.1693], ["Si", 0.0, 0.8333, 0.1693], ["Si", 0.0, 0.3333, 0.1693], ["C", 1.0, 0.5, 0.1833], ["C", 0.1667, 0.8333, 0.1833], ["C", 0.0, 0.0, 0.1833], ["C", 0.1667, 0.3333, 0.1833], ["C", 0.3333, 0.6667, 0.1833], ["C", 0.3333, 0.1667, 0.1833], ["C", 0.5, 0.5, 0.1833], ["C", 0.6667, 0.8333, 0.1833], ["C", 0.5, 1.0, 0.1833], ["C", 0.6667, 0.3333, 0.1833], ["C", 0.8333, 0.6667, 0.1833], ["C", 0.8333, 0.1667, 0.1833], ["Si", 1.0, 0.5, 0.2257], ["Si", 0.1667, 0.8333, 0.2257], ["Si", 0.0, 0.0, 0.2257], ["Si", 0.1667, 0.3333, 0.2257], ["Si", 0.3333, 0.6667, 0.2257], ["Si", 0.3333, 0.1667, 0.2257], ["Si", 0.5, 0.5, 0.2257], ["Si", 0.6667, 0.8333, 0.2257], ["Si", 0.5, 1.0, 0.2257], ["Si", 0.6667, 0.3333, 0.2257], ["Si", 0.8333, 0.6667, 0.2257], ["Si", 0.8333, 0.1667, 0.2257], ["C", 0.1667, 0.6667, 0.2398], ["C", 0.3333, 0.0, 0.2398], ["C", 0.1667, 0.1667, 0.2398], ["C", 0.3333, 0.5, 0.2398], ["C", 0.5, 0.8333, 0.2398], ["C", 0.5, 0.3333, 0.2398], ["C", 0.6667, 0.6667, 0.2398], ["C", 0.8333, 0.0, 0.2398], ["C", 0.6667, 0.1667, 0.2398], ["C", 0.8333, 0.5, 0.2398], ["C", 0.0, 0.8333, 0.2398], ["C", 0.0, 0.3333, 0.2398], ["H", 0.1667, 0.6667, 0.2638], ["H", 0.3333, 0.0, 0.2638], ["H", 0.1667, 0.1667, 0.2638], ["H", 0.3333, 0.5, 0.2638], ["H", 0.5, 0.8333, 0.2638], ["H", 0.5, 0.3333, 0.2638], ["H", 0.6667, 0.6667, 0.2638], ["H", 0.8333, 0.0, 0.2638], ["H", 0.6667, 0.1667, 0.2638], ["H", 0.8333, 0.5, 0.2638], ["H", 0.0, 0.8333, 0.2638], ["H", 0.0, 0.3333, 0.2638], ["O", 0.32, 0.2814, 0.9098], ["O", 0.1119, 0.5258, 0.7542], ["O", 0.8316, 0.1984, 0.6502], ["Ti", 0.1477, 0.4335, 0.8308], ["O", 0.4324, 0.6921, 0.7584], ["O", 0.1938, 0.3935, 0.7926], ["O", 0.3208, 0.1798, 0.9636], ["Ti", 0.1623, 0.4816, 0.6742], ["N", 0.0042, 0.5162, 0.6541], ["O", 0.9186, 0.7826, 0.9149], ["O", 0.733, 0.0475, 0.8754], ["O", 0.1103, 0.9914, 0.6999], ["Ti", 0.8629, 0.6588, 0.7274], ["O", 0.3464, 0.5463, 0.9076], ["O", 0.1352, 0.8084, 0.9648], ["O", 0.6438, 0.1595, 0.6958], ["O", 0.8686, 0.6721, 0.6507], ["N", 0.3527, 0.3658, 0.7533], ["O", 0.4681, 0.4646, 0.6526], ["Ti", 0.6467, 0.5969, 0.8465], ["O", 0.0149, 0.9761, 0.9645], ["Ti", 0.3407, 0.4289, 0.9373], ["Ti", 0.5524, 0.8873, 0.8764], ["O", 0.5672, 0.8851, 0.703], ["O", 0.3131, 0.1011, 0.7401], ["Ti", 0.7905, 0.9029, 0.8032], ["Si", 0.4314, 0.2748, 0.7366], ["O", 0.742, 0.2714, 0.8506], ["O", 0.0631, 0.1754, 0.7572], ["Si", 0.3602, 0.5637, 0.8717], ["Si", 0.6343, 0.1806, 0.7671], ["O", 0.0242, 0.804, 0.7509], ["Ti", 0.2931, 0.5161, 0.7471], ["O", 0.4913, 0.4996, 0.9627], ["Si", 0.3868, 0.3201, 0.674], ["O", 0.8566, 0.5228, 0.9034], ["Ti", 0.7343, 0.8706, 0.69], ["O", 0.7606, 0.0433, 0.8202], ["Si", 0.5006, 0.8368, 0.9507], ["O", 0.7783, 0.9304, 0.7632], ["O", 0.9815, 0.277, 0.8435], ["O", 0.9895, 0.3646, 0.702], ["Ti", 0.1903, 0.9205, 0.7249], ["O", 0.4965, 0.9767, 0.9641], ["Ti", 0.2116, 0.7708, 0.8453], ["O", 0.2826, 0.5559, 0.7089], ["Ti", 0.9191, 0.4115, 0.7366], ["O", 0.9709, 0.9521, 0.8152], ["O", 0.3655, 0.9272, 0.7047], ["Ti", 0.0878, 0.6676, 0.7747], ["O", 0.5322, 0.4617, 0.872], ["O", 0.8595, 0.1632, 0.964], ["O", 0.9979, 0.0116, 0.649], ["Si", 0.1419, 0.0246, 0.8236], ["O", 0.4849, 0.3249, 0.702], ["O", 0.0171, 0.1297, 0.9184], ["O", 0.6928, 0.6073, 0.7514], ["Ti", 0.0637, 0.1148, 0.6832], ["Si", 0.5195, 0.9985, 0.6865], ["Si", 0.9222, 0.6823, 0.8889], ["O", 0.8634, 0.6921, 0.9648], ["O", 0.9957, 0.5042, 0.964], ["Si", 0.0101, 0.8298, 0.9467], ["O", 0.3387, 0.1816, 0.6512], ["O", 0.8231, 0.6864, 0.8617], ["O", 0.0407, 0.7138, 0.7005], ["O", 0.3012, 0.632, 0.6508], ["Ti", 0.7976, 0.3166, 0.6758], ["N", 0.1573, 0.3311, 0.9588], ["Ti", 0.1763, 0.1168, 0.9334], ["O", 0.5402, 0.0098, 0.7582], ["Ti", 0.8798, 0.1004, 0.7442], ["O", 0.4064, 0.8888, 0.8569], ["O", 0.2393, 0.6037, 0.8588], ["O", 0.7855, 0.7463, 0.7037], ["O", 0.6953, 0.3412, 0.9618], ["O", 0.6582, 0.4443, 0.8205], ["Si", 0.0148, 0.6798, 0.6651], ["O", 0.5244, 0.7018, 0.8636], ["O", 0.4962, 0.987, 0.6511], ["O", 0.4647, 0.211, 0.8496], ["Si", 0.2118, 0.2619, 0.7767], ["O", 0.6092, 0.1831, 0.8029], ["Si", 0.9886, 0.2359, 0.9389], ["O", 0.1857, 0.8983, 0.8207], ["O", 0.1376, 0.3348, 0.6484], ["O", 0.5023, 0.8483, 0.9148], ["O", 0.6443, 0.8367, 0.9637], ["O", 0.1822, 0.1044, 0.8559], ["Ti", 0.3475, 0.2744, 0.8675], ["O", 0.2384, 0.2881, 0.6916], ["O", 0.2314, 0.1561, 0.7994], ["N", 0.8833, 0.0532, 0.7031], ["Ti", 0.6938, 0.4828, 0.7763], ["O", 0.816, 0.465, 0.7097], ["N", 0.8072, 0.2297, 0.7553], ["Ti", 0.8545, 0.4217, 0.9363], ["O", 0.6823, 0.3447, 0.6498], ["O", 0.1538, 0.8177, 0.6492], ["Si", 0.6143, 0.2761, 0.8319], ["O", 0.13, 0.6235, 0.8127], ["O", 0.6806, 0.8417, 0.6511], ["Si", 0.808, 0.1621, 0.8476], ["O", 0.6702, 0.7153, 0.8127], ["N", 0.2907, 0.4086, 0.8507], ["O", 0.3596, 0.6872, 0.9636], ["N", 0.5829, 0.3025, 0.7558], ["O", 0.256, 0.8095, 0.754], ["N", 0.8863, 0.5393, 0.7663], ["Ti", 0.4318, 0.845, 0.7394], ["O", 0.0815, 0.7357, 0.874], ["O", 0.1601, 0.9569, 0.9228], ["O", 0.932, 0.3224, 0.9182]]}, "definitions": "The barrier for holes is the channel's valence edge less the insulator's, and that for electrons is the insulator's conduction edge less the channel's. By our own rule, the glass's valence edge passes over one filled level for every 20 anions, which in oxides usually puts it 0.2 to 0.7 eV under the highest, and with nitrogen can put it further. Its conduction edge passes over up to as many empty levels that are spread over fewer than ten atoms.", "run_times": ["r²SCAN and HSE06 on the channel's crystal (8 atoms): 8 s on 16 vCPUs (Intel Xeon).", "melt, quench and vibrations of the glass with PET-MAD, 6 runs (110 atoms): 905 to 2,408 s each on 4 vCPUs (AMD EPYC, Intel Xeon).", "r²SCAN relaxation of the glass in the DFT code, 6 runs (110 atoms): 207 to 624 s each on 16 vCPUs (AMD EPYC, Intel Xeon).", "levels of the glass in the DFT code, once with HSE06 and twice with dielectric-dependent PBE0, 6 runs (110 atoms): 294 to 1,551 s each on 16 vCPUs (AMD EPYC, Intel Xeon).", "melt and quench of the insulator on the channel with PET-MAD, 10 runs (281 atoms): 583 to 1,686 s each on 16 vCPUs (AMD EPYC, Intel Xeon).", "r²SCAN relaxation of the stack in the DFT code, 10 runs (377 atoms): 145 to 398 s each on 16 vCPUs (AMD EPYC, Intel Xeon)."]}